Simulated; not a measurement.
{"formula": "NbVCo2Ge2", "space_group": "Pm", "property": "band gap under pressure", "method": {"name": "r²SCAN, from cells of slightly less and more volume with the shape and atoms relaxed, at 0 K", "program": "dft", "known_error": "In our tests of r²SCAN on nine mostly stiff crystals without moments, the gap's dE/d ln V was on average 1.0 eV from the measured one and its dE/dP 7 meV per GPa, though a soft crystal's error per GPa can be many times that."}, "notes": ["The remaining notes are on the crystal's structure and ground state.", "r²SCAN puts the magnetic metals Cr, Fe and Co too low in energy beside many of their compounds, so one that has been made can seem unstable, most of all where that element is among its competing phases.", "In an intermetallic compound, boride, carbide or silicide of a transition metal, the gap in r²SCAN can be too wide as well as too narrow."], "caution": "Some of these results are doubtful; see the notes after them.", "values": {"gap_slope_with_pressure_meV_per_GPa": 1.7, "gap_slope_with_log_volume_eV": -0.34, "least_direct_gap_slope_with_log_volume_eV": -0.31, "hydrostatic_bulk_modulus_GPa": 193}, "structure": {"cell": {"a": 7.884, "b": 3.943, "c": 11.825, "beta": 109.45}, "sites": [["Nb", "1a", 0, 0, 0], ["Nb", "1a", 0.2496, 0, 0.4972], ["Nb", "1a", 0.5022, 0, 0.0009], ["Nb", "1b", 0.1238, 0.5, 0.747], ["V", "1a", 0.7498, 0, 0.4989], ["V", "1b", 0.3763, 0.5, 0.251], ["V", "1b", 0.6264, 0.5, 0.7488], ["V", "1b", 0.8759, 0.5, 0.2503], ["Co", "1a", 0.0541, 0, 0.6192], ["Co", "1a", 0.3168, 0, 0.1299], ["Co", "1a", 0.5677, 0, 0.6243], ["Co", "1a", 0.8153, 0, 0.131], ["Co", "1b", 0.1865, 0.5, 0.3692], ["Co", "1b", 0.4427, 0.5, 0.8715], ["Co", "1b", 0.6865, 0.5, 0.3745], ["Co", "1b", 0.9309, 0.5, 0.872], ["Ge", "1a", 0.1257, 0, 0.2491], ["Ge", "1a", 0.3805, 0, 0.7473], ["Ge", "1a", 0.6276, 0, 0.2546], ["Ge", "1a", 0.8692, 0, 0.7465], ["Ge", "1b", 0.2523, 0.5, 0.0024], ["Ge", "1b", 0.5058, 0.5, 0.4993], ["Ge", "1b", 0.7518, 0.5, 0.0024], ["Ge", "1b", 0.9924, 0.5, 0.4937]], "relaxed_in": "r²SCAN", "starting_structure": "a calculated one from the Open Quantum Materials Database"}, "ground_state": {"method": "r²SCAN", "program": "dft", "energy_above_hull_meV_per_atom": 15, "band_gap_eV": 0.94, "magnetic_order": "none"}, "notes_on_the_results": {"notes": ["With 2% less and more volume (steps of 0.02 in ln V), and the shape and atoms relaxed, the pressure changes by +4.03 and −3.69 GPa, which is a bulk modulus of 193 GPa. Each 1% of volume changes a by 0.33%, b by 0.33% and c by 0.34%, and the angles too.", "The r²SCAN gap changes by +6 meV when squeezed and by −7 meV when stretched, so dE/d ln V is −0.34 eV and dE/dP is 1.7 meV per GPa.", "The least direct gap changes by +6 meV when squeezed and by −7 meV when stretched, so its dE/d ln V is −0.31 eV and its dE/dP is 1.6 meV per GPa.", "A slope of under 1 eV in the volume is within the method's error, so even its sign is unsure."]}, "run_times": {"this_property": ["r²SCAN relaxation in a fixed cell, 7 runs (24 atoms, 120 k-points): from 34 s (2 steps) to 3.1 min (4 steps) on 16 vCPUs, summing to 12 min.", "r²SCAN single point with band energies, 3 runs (24 atoms, 24 k-points, bands at 58 k-points): 29 to 64 s each on 16 vCPUs (Intel Xeon), summing to 2.5 min.", "Together these used 3.9 vCPU-hours."]}}